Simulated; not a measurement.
{"formula": "AgAuTe4", "space_group": "P2/c", "property": "relaxed structure and ground state", "method": {"name": "LDA", "program": "dft", "in_general": "The crystal is relaxed with density functional theory in a plane-wave PAW code, using LDA, the local density approximation, with spin. DFT starts from a learned potential's guess (PET-MAD or PET-OMat) where that lies near the starting structure, and from the starting structure too where the guess goes far. A few collinear magnetic orders are tried wherever a moment survives, and the relaxation keeps the starting symmetry unless such an order lowers it. All this is at 0 K, for perfectly ordered crystals, without zero-point energy, spin–orbit coupling, a Hubbard U or long-range dispersion forces.", "caveats": ["Its PAW files were made for PBE, and in tests two programs' LDA formation energies typically differed by 0.01 eV per atom, and by 0.02 in oxides."]}, "structure": {"cell": {"a": 8.732, "b": 4.291, "c": 10.061, "beta": 124.52}, "sites": [["Ag", "2e", 0, 0.004, 0.25], ["Au", "2b", 0.5, 0.5, 0], ["Te", "4g", 0.1916, 0.4789, 0.2007], ["Te", "4g", 0.3139, 0.0657, 0.0508]], "relaxed_in": "LDA", "starting_structure": "a measured one from the Crystallography Open Database", "before_relaxation": {"space_group": "P2/c", "cell": {"a": 8.864, "b": 4.478, "c": 10.178, "beta": 124.44}, "sites": [["Ag", "2e", 0, 0.0182, 0.25], ["Au", "2b", 0.5, 0.5, 0], ["Te", "4g", 0.2014, 0.4722, 0.2011], ["Te", "4g", 0.3089, 0.0955, 0.0455]]}}, "values": {"volume_Å3_per_atom": 25.89, "density_g_per_cm3": 8.72, "formation_energy_eV_per_atom": -0.066, "band_gap_eV": 0.0, "magnetic_order": "none"}, "measured": ["Measured at an unlisted temperature: a = 8.864 Å, b = 4.478 Å, c = 10.178 Å and β = 124.44° (TMPM. Tschermaks Mineralogische und Petrographische Mitteilungen 33, 203, 1984; COD 1509207). The relaxed volume is 6.8% smaller. In the measured cell, the relaxed fractional coordinates put every atom within 0.15 Å of its measured place. One Te atom's nearest Te in the measured crystal lies at 2.82 Å, and in the relaxed one those two lie 2.90 Å apart. Either the calculation or the measurement may be at fault, since published coordinates are often much less sure than the cell."], "notes_on_the_results": {"notes": ["Relaxed AgAuTe₄: space group P2/c, 12 atoms in the primitive cell, 25.89 Å³ per atom, 8.72 g/cm³", "Neighbours: Ag has 6 Te (2 at 2.71, 2 at 2.85 and 2 at 3.01 Å) [AgTe₆ octahedron, uneven bonds, angles 78 to 102°]. Au has 6 Te (2 at 2.67, 2 at 2.70 and 2 at 3.12 Å). Te1 has 1 Au at 2.67 Å, 2 Ag at 2.85 and 3.01 Å and 1 Te at 2.90 Å. Te2 has 2 Au at 2.70 and 3.12 Å, 1 Ag at 2.71 Å and 1 Te at 2.90 Å.", "Formation energy: −0.066 eV per atom, from fcc Ag (space group Fm-3m), fcc Au (space group Fm-3m) and trigonal Te (space group P3_121).", "Magnetism: no moments. No lower state came from starting with parallel spins.", "Band gap (LDA): none, as the valence and conduction bands overlap, by at least 0.64 eV. The density of states at the Fermi level, averaged over about 0.1 eV, is 0.25 per eV per atom."]}, "run_times": {"this_calculation": ["LDA single point, 4 runs (12 atoms): from 7 s (96 k-points, light settings) to 13 s (96 k-points, spin-polarised, light settings) on 4 vCPUs (AMD EPYC), summing to 41 s.", "LDA single point (12 atoms, 288 k-points): 41 s on 16 vCPUs (Intel Xeon).", "LDA relaxation (12 atoms, 120 k-points, 9 steps): 45 s on 16 vCPUs (Intel Xeon).", "LDA single point with band energies (12 atoms, 144 k-points, bands at 227 k-points): 14 s on 16 vCPUs (AMD EPYC).", "LDA single point with band energies, 2 runs (12 atoms, 144 k-points): 12 s (bands at 15 k-points) and 15 s (bands at 35 k-points) on 4 vCPUs (AMD EPYC).", "Together these used 31 vCPU-minutes."]}}